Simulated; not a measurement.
{"formula": "YWN3", "space_group": "Ama2", "property": "lattice thermal conductivity", "of": {"temperature_K": 300}, "method": {"name": "the phonons' Boltzmann equation with three-phonon, four-phonon and isotope scattering, and wave-like tunnelling between branches, on forces from r²SCAN", "program": "The DFT code, phono3py 4.13 and FourPhonon 1.3, with our own scripts for the force constants", "known_error": "In our test of r²SCAN near 300 K on 44 crystals that are bonded in three dimensions, it lay typically 13% above single crystals' measured values and 50% above polycrystals', and one in ten was off by a factor of 2."}, "notes": ["The crystal is taken as perfectly ordered, and any mixing of its elements on one kind of site, as in a solid solution, would usually lower the conductivity, and greatly if their masses differ widely.", "The conductivity is a mean over directions, for the perfect lattice as it is at 0 K, whether or not that survives to this temperature.", "The force constants were fitted to the forces in 142 randomly displaced supercells, with Born charges found by perturbation theory with r²SCAN.", "The strongest bonds set the cubic forces' share, which says little of a loosely held atom.", "The carriers' medians are weighted by the heat that each mode carries, and that of the free path needn't be the product of the other two. These medians follow whichever modes still carry the heat, so more scattering can raise them.", "The carriers' speed along a direction is only its part that way, and the figures that name no direction are of the mean.", "Branches are counted from the lowest at each wavevector.", "The phonons' mesh has 990 wavevectors, and a listed mode's share of the heat is that of all its equivalent wavevectors together. The modes nearest Γ also stand for the longer waves that the mesh misses, so their shares, and those of the lowest frequencies, depend on the mesh.", "Tunnelling between branches is in the conductivity, and is left out of the shares of the heat and of the medians.", "The grains' walls are taken to scatter every phonon. The values by axis within one grain have the bulk crystal's tunnelling.", "Wavevectors q are in the reciprocal axes of the conventional cell. After ≡ comes the shortest equivalent one.", "The values leave out spin–orbit coupling.", "The remaining notes are on the crystal's structure and ground state.", "The gap in r²SCAN is typically 20 to 30% too narrow, by our tests."], "caution": "The crystal's structure or ground state is in some doubt; see the notes after the results.", "values": {"conductivity_W_per_m_K": 6.1, "conductivity_by_axis_W_per_m_K": {"a": 10, "b": 4.6, "c": 3.5}, "isotopically_pure_conductivity_W_per_m_K": 6.1, "conductivity_in_100_nm_grains_W_per_m_K": 3.9, "conductivity_by_axis_within_one_100_nm_grain_W_per_m_K": {"a": 6.8, "b": 2.5, "c": 2.3}, "frequency_below_which_heat_is_carried_in_100_nm_grains_cm-1": {"50%": 86, "90%": 279}, "percent_of_heat_by_the_lowest_three_branches_in_100_nm_grains": 54, "lattice_thermal_diffusivity_mm2_per_s": 3.0, "isochoric_heat_capacity_MJ_per_m3_K": 2.07, "heat_carriers": {"median_free_path_nm": 40, "median_speed_km_per_s": 3.0, "median_lifetime_ps": 12, "percent_of_heat_capacity_that_carries_half_the_heat": 0.85}, "heat_carriers_along_the_best_direction": {"median_speed_km_per_s": 2.7, "median_lifetime_ps": 8.9, "percent_of_heat_capacity_that_carries_half_the_heat": 0.88}, "heat_carriers_along_the_worst_direction": {"median_speed_km_per_s": 2.0, "median_lifetime_ps": 12, "percent_of_heat_capacity_that_carries_half_the_heat": 0.39}, "frequency_below_which_heat_is_carried_cm-1": {"50%": 58, "90%": 173}, "percent_of_heat_by_frequency_cm-1": {"0 to 50": 44, "50 to 100": 29, "100 to 150": 14, "150 to 200": 6, "200 to 250": 1, "250 to 300": 0, "300 to 350": 1, "over 350": 5}, "percent_of_heat_by_branch": {"1": 19, "2": 27, "3": 23, "4": 9, "5": 4, "6": 4, "7 to 30": 15}, "modes_that_carry_the_most_heat": [{"branch": 1, "at": "q = (1/15, 0, 0)", "equivalent_wavevectors": 2, "frequency_cm-1": 21, "speed_km_per_s": 3.5, "lifetime_ps": 260, "percent_of_heat": 5.1}, {"branch": 2, "at": "q = (0, 1/3, 0)", "equivalent_wavevectors": 2, "frequency_cm-1": 26, "speed_km_per_s": 3.2, "lifetime_ps": 170, "percent_of_heat": 3.9}, {"branch": 3, "at": "q = (1/15, 0, 0)", "equivalent_wavevectors": 2, "frequency_cm-1": 40, "speed_km_per_s": 6.6, "lifetime_ps": 46, "percent_of_heat": 3.2}, {"branch": 3, "at": "q = (1/15, 1/3, 0)", "equivalent_wavevectors": 4, "frequency_cm-1": 58, "speed_km_per_s": 5.9, "lifetime_ps": 24, "percent_of_heat": 2.8}, {"branch": 3, "at": "q = (0, 1/3, 0)", "equivalent_wavevectors": 2, "frequency_cm-1": 41, "speed_km_per_s": 5.3, "lifetime_ps": 40, "percent_of_heat": 2.5}, {"branch": 2, "at": "q = (0, 1/3, 1/11)", "equivalent_wavevectors": 4, "frequency_cm-1": 33, "speed_km_per_s": 3.2, "lifetime_ps": 64, "percent_of_heat": 2.2}, {"branch": 3, "at": "q = (1/15, 1/3, 1/11)", "equivalent_wavevectors": 8, "frequency_cm-1": 63, "speed_km_per_s": 5.4, "lifetime_ps": 12, "percent_of_heat": 2.0}, {"branch": 2, "at": "q = (1/15, 1/3, 1/11)", "equivalent_wavevectors": 8, "frequency_cm-1": 34, "speed_km_per_s": 3.0, "lifetime_ps": 36, "percent_of_heat": 1.8}], "heat_capacity_weighted_anharmonic_linewidth_percent_of_frequency": 2.2, "cubic_forces_at_classical_thermal_displacements_percent_of_harmonic": 13, "four_phonon_percent_of_heat_carrying_phonons_scattering": 5, "tunnelling_percent_of_conductivity": 4}, "structure": {"cell": {"a": 3.746, "b": 14.556, "c": 5.427}, "sites": [["Y", "4b", 0.25, 0.1704, 0], ["W", "4b", 0.25, 0.4117, 0.0486], ["N", "4b", 0.25, 0.0553, 0.6384], ["N", "4b", 0.25, 0.3033, 0.2284], ["N", "4b", 0.25, 0.3827, 0.7273]], "relaxed_in": "r²SCAN", "starting_structure": "a calculated one from the Materials Project"}, "ground_state": {"method": "r²SCAN", "program": "dft", "energy_above_hull_meV_per_atom": 35, "magnetic_order": "none"}, "notes_on_the_results": {"notes": ["The conductivity would be 5% higher without four-phonon scattering, and 1% lower in the relaxation-time approximation.", "Our own correction for the longest sound waves, which phono3py's mesh samples poorly, gives 14% of the conductivity.", "Tunnelling isn't calculated again for the mean values without four-phonon scattering, with one isotope of each element and in grains, but is held at 0.25 W/(m K).", "By the fitted force constants, the lowest optical mode at Γ is 71 cm⁻¹, moving the atoms mostly along c, with 52% of its kinetic energy on W, 33% on Y and 15% on N; and the lowest mode of the waves that double the cell, at the zone-boundary point q = (0, 0, 1) ≡ (0, 1, 0), is 44 cm⁻¹, moving the atoms mostly along c, with 50% of its kinetic energy on W, 35% on Y and 15% on N.", "A separate calculation of its harmonic spectrum, by frozen waves, found no imaginary mode at its own wavevectors.", "The remaining notes are on the crystal's structure and ground state.", "The crystal lies 35 meV per atom above another structure of this formula, one from our own calculations in space group Pnma."]}, "run_times": {"this_property": ["Drawing of randomly displaced supercells: 2 s on 4 vCPUs (AMD EPYC).", "r²SCAN single point, 102 runs: from 8 s (50 atoms, 9 k-points) to 24 s (50 atoms, 3×3×3 k-mesh) on 16 vCPUs (AMD EPYC), summing to 22 min.", "r²SCAN single point, 44 runs: from 17 s (30 atoms, 12 k-points) to 31 s (30 atoms, 20 k-points) on 4 vCPUs (AMD EPYC), summing to 17 min.", "r²SCAN DFPT permittivity and Born charges with their ground state (10 atoms, 96 k-points, further k-points of its own for the field's response): 16 s on 16 vCPUs (AMD EPYC).", "phono3py and FourPhonon, phonon Boltzmann transport with three-phonon scattering and randomly sampled four-phonon processes, after a fit of force constants to given forces (10 atoms, 990 three-phonon q-points): 3.8 min on 16 vCPUs (AMD EPYC).", "Together these used 8.2 vCPU-hours."]}}